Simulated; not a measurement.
{"series": "CO in amorphous films", "what_changes": "the film", "about": "These values are gathered from the members' own records, and the series may have further members that aren't given here. A pair of members is compared in the methods that have both. The methods disagree on it if two put it in opposite orders, each by more than any stated margin, and it's otherwise too close to tell if one is within that margin. Signs are counted likewise. A percentage is null where the mean size is within the margin. Agreement between methods doesn't show that they're right.", "quantities": [{"quantity": "the energy of solution at the lowest site, above the free gas, in eV", "methods_and_checks": ["Plane-wave PAW DFT in VASP 6.6.1, at Γ, as medians over up to five periodic amorphous cells of about 100 to 150 atoms, each with one whole, neutral molecule or atom of the gas. The cells were quenched by a learned potential, or built by bond switching with an assumed chemistry, and then relaxed by DFT. A learned potential proposed the sites and paths, with N₂ standing in for O₂ and NO, and r²SCAN+rVV10 converged those that decide. The other methods are single points at its structures, and r²SCAN alone lacks long-range dispersion. There is no zero-point or thermal term. Only the whole gas is followed. One that reacts with a film may be held more tightly, or pass through in another form, which these values leave out. r²SCAN+rVV10's medians, with zero-point energy, were compared with measurements by marks that were set beforehand. For He, Ne, H₂, O₂, Ar and N₂ in plain, melt-quenched amorphous SiO₂ they're 0.07 eV from silica glass's heats of solution on average, and five bind too strongly. That passes the mark of 0.1 eV, but is 64% of their mean size, so it shows little more than that they're small. SiO₂ of ordinary density that was built by bond switching does the same. No other member was checked."], "members": [{"member": "amorphous As₂Se₃", "note": "In 5 of 5 cells, r²SCAN+rVV10 gives -0.10, -0.16, -0.12, -0.26 and -0.22.", "r²SCAN+rVV10": -0.16, "PBE0-D3(BJ)": -0.22, "r²SCAN": 0.1}, {"member": "amorphous GeSe₂", "note": "In 5 of 5 cells, r²SCAN+rVV10 gives -0.29, -0.31, -0.27, -0.21 and -0.25. Doubts: the film settled round the gas.", "r²SCAN+rVV10": -0.27, "rev-vdW-DF2": -0.27, "PBE0-D3(BJ)": -0.3, "r²SCAN": -0.06}, {"member": "amorphous GeS₂", "note": "In 5 of 5 cells, r²SCAN+rVV10 gives -0.31, -0.27, -0.15, -0.29 and -0.28.", "r²SCAN+rVV10": -0.28, "rev-vdW-DF2": -0.26, "PBE0-D3(BJ)": -0.28, "r²SCAN": -0.08}, {"member": "amorphous SiBCN with 8% H", "note": "In 5 of 5 cells, r²SCAN+rVV10 gives -0.68, -0.45, -0.42, -0.33 and -0.43. Doubts: the gas sometimes reacted with the film in the learned potential; the film settled round the gas.", "r²SCAN+rVV10": -0.43, "r²SCAN": -0.16}, {"member": "amorphous SiOCN with 11% H", "note": "In 5 of 5 cells, r²SCAN+rVV10 gives -0.32, -0.35, -0.38, -0.36 and -0.37. Doubts: the gas sometimes reacted with the film in the learned potential.", "rev-vdW-DF2": -0.34}, {"member": "amorphous SiO₂", "note": "In 5 of 5 cells, r²SCAN+rVV10 gives -0.30, -0.34, -0.37, -0.29 and -0.28.", "r²SCAN+rVV10": -0.3, "rev-vdW-DF2": -0.28, "PBE0-D3(BJ)": -0.31, "r²SCAN": -0.1}, {"member": "amorphous SiO₂ of low density", "note": "In 5 of 5 cells, r²SCAN+rVV10 gives -0.32, -0.29, -0.29, -0.27 and -0.31.", "rev-vdW-DF2": -0.27, "PBE0-D3(BJ)": -0.32}, {"member": "amorphous SiO₂ of ordinary density, built by bond switching", "note": "In 5 of 5 cells, r²SCAN+rVV10 gives -0.33, -0.33, -0.33, -0.31 and -0.32.", "r²SCAN+rVV10": -0.33, "rev-vdW-DF2": -0.27, "PBE0-D3(BJ)": -0.32, "r²SCAN": -0.08}, {"member": "amorphous SiO₂ with one OH group to six Si", "note": "In 5 of 5 cells, r²SCAN+rVV10 gives -0.34, -0.36, -0.29, -0.33 and -0.34.", "r²SCAN+rVV10": -0.34, "rev-vdW-DF2": -0.26, "PBE0-D3(BJ)": -0.33, "r²SCAN": -0.11}, {"member": "amorphous Si₄O₅N₂", "note": "In 5 of 5 cells, r²SCAN+rVV10 gives -0.30, -0.15, -0.34, -0.19 and -0.16. Doubts: the gas sometimes reacted with the film in the learned potential; a relaxation failed.", "r²SCAN+rVV10": -0.19, "rev-vdW-DF2": -0.07, "PBE0-D3(BJ)": -0.16, "r²SCAN": 0.11}, {"member": "amorphous TiSi₂O₆", "note": "In 5 of 5 cells, r²SCAN+rVV10 gives -0.33, -0.41, -0.46, -0.33 and -0.56. Doubts: the film settled round the gas.", "rev-vdW-DF2": -0.33, "PBE0-D3(BJ)": -0.34}, {"member": "amorphous silicon oxycarbide with 9% C and no H", "note": "In 5 of 5 cells, r²SCAN+rVV10 gives -0.35, -0.32, -0.33, -0.35 and -0.34. Doubts: the gas sometimes reacted with the film in the learned potential.", "r²SCAN+rVV10": -0.34, "rev-vdW-DF2": -0.33}, {"member": "borophosphosilicate glass with three B and two P to 14 Si", "note": "In 5 of 5 cells, r²SCAN+rVV10 gives -0.26, -0.33, -0.33, -0.29 and -0.31.", "r²SCAN+rVV10": -0.31, "rev-vdW-DF2": -0.23, "PBE0-D3(BJ)": -0.27, "r²SCAN": -0.05}, {"member": "densified amorphous SiO₂", "note": "In 5 of 5 cells, r²SCAN+rVV10 gives 0.22, -0.35, -0.03, -0.21 and -0.10.", "r²SCAN+rVV10": -0.1, "rev-vdW-DF2": 0.0, "PBE0-D3(BJ)": -0.04, "r²SCAN": 0.19}, {"member": "hydrogenated amorphous carbon (a-C:H) with 36% H", "note": "In 5 of 5 cells, r²SCAN+rVV10 gives -0.22, -0.39, -0.33, 0.13 and -0.39. Doubts: the gas sometimes reacted with the film in the learned potential.", "r²SCAN+rVV10": -0.33, "rev-vdW-DF2": -0.31, "PBE0-D3(BJ)": -0.31, "r²SCAN": -0.06}, {"member": "hydrogenated amorphous silicon carbide (SiC:H) with 42% H", "note": "In 5 of 5 cells, r²SCAN+rVV10 gives -0.03, 0.26, -0.24, -0.35 and -0.09. Doubts: the gas sometimes reacted with the film in the learned potential.", "r²SCAN+rVV10": -0.09, "rev-vdW-DF2": -0.03, "PBE0-D3(BJ)": -0.09, "r²SCAN": 0.18}, {"member": "hydrogenated amorphous silicon carbonitride (SiCN:H) with 21% H", "note": "In 5 of 5 cells, r²SCAN+rVV10 gives 0.09, -0.20, -0.32, -0.34 and -0.37. Doubts: the gas sometimes reacted with the film in DFT; the film settled round the gas.", "r²SCAN+rVV10": -0.32, "rev-vdW-DF2": -0.31, "PBE0-D3(BJ)": -0.33, "r²SCAN": -0.05}, {"member": "hydrogenated amorphous silicon carbonitride (SiCN:H) with 39% H", "note": "In 5 of 5 cells, r²SCAN+rVV10 gives -0.28, -0.31, -0.19, -0.22 and -0.37. Doubts: the gas sometimes reacted with the film in the learned potential.", "r²SCAN+rVV10": -0.28, "PBE0-D3(BJ)": -0.3, "r²SCAN": -0.08}, {"member": "hydrogenated amorphous silicon nitride (SiN:H) with 20% H", "note": "In 5 of 5 cells, r²SCAN+rVV10 gives -0.04, 0.20, 0.31, -0.41 and -0.45. Doubts: the gas sometimes reacted with the film in the learned potential.", "r²SCAN+rVV10": -0.04, "rev-vdW-DF2": 0.04, "PBE0-D3(BJ)": -0.08, "r²SCAN": 0.26}, {"member": "hydrogenated amorphous silicon, with 10% H", "note": "In 5 of 5 cells, r²SCAN+rVV10 gives -0.03, 0.22, -0.34, 0.05 and -0.23. Doubts: the gas sometimes reacted with the film in the learned potential.", "r²SCAN+rVV10": -0.03, "rev-vdW-DF2": 0.0, "PBE0-D3(BJ)": -0.09, "r²SCAN": 0.22}, {"member": "organosilicate glass (SiCOH) with CH₂ as a quarter of its bridges", "note": "In 5 of 5 cells, r²SCAN+rVV10 gives -0.32, -0.30, -0.28, -0.27 and -0.30.", "r²SCAN+rVV10": -0.3, "PBE0-D3(BJ)": -0.32, "r²SCAN": -0.1}, {"member": "organosilicate glass (SiCOH) with one methyl group to each Si", "note": "In 5 of 5 cells, r²SCAN+rVV10 gives -0.26, -0.20, -0.25, -0.22 and -0.26.", "r²SCAN+rVV10": -0.25, "PBE0-D3(BJ)": -0.22, "r²SCAN": -0.03}, {"member": "organosilicate glass (SiCOH) with one methyl group to three Si", "note": "In 5 of 5 cells, r²SCAN+rVV10 gives -0.24, -0.25, -0.28, -0.28 and -0.26. Doubts: a relaxation failed.", "r²SCAN+rVV10": -0.26, "rev-vdW-DF2": -0.24, "PBE0-D3(BJ)": -0.27, "r²SCAN": -0.07}, {"member": "organosilicate glass (SiCOH) with two methyl groups to three Si", "note": "In 5 of 5 cells, r²SCAN+rVV10 gives -0.20, -0.31, -0.27, -0.20 and -0.28.", "r²SCAN+rVV10": -0.27, "rev-vdW-DF2": -0.22, "PBE0-D3(BJ)": -0.25, "r²SCAN": -0.07}, {"member": "phosphosilicate glass with one P to eight Si", "note": "In 5 of 5 cells, r²SCAN+rVV10 gives -0.30, -0.33, -0.37, -0.29 and -0.29.", "r²SCAN+rVV10": -0.3, "rev-vdW-DF2": -0.26, "PBE0-D3(BJ)": -0.3, "r²SCAN": -0.06}, {"member": "porous organosilicate glass (SiCOH) with two methyl groups to three Si", "note": "In 5 of 5 cells, r²SCAN+rVV10 gives -0.24, -0.28, -0.21, -0.22 and -0.23.", "r²SCAN+rVV10": -0.23, "rev-vdW-DF2": -0.22, "PBE0-D3(BJ)": -0.25, "r²SCAN": -0.07}]}, {"quantity": "the barrier to permeation, which is the highest energy on the lowest endless path minus the free gas's, in eV", "methods_and_checks": ["Plane-wave PAW DFT in VASP 6.6.1, at Γ, as medians over up to five periodic amorphous cells of about 100 to 150 atoms, each with one whole, neutral molecule or atom of the gas. The cells were quenched by a learned potential, or built by bond switching with an assumed chemistry, and then relaxed by DFT. A learned potential proposed the sites and paths, with N₂ standing in for O₂ and NO, and r²SCAN+rVV10 converged those that decide. The other methods are single points at its structures, and r²SCAN alone lacks long-range dispersion. There is no zero-point or thermal term. Only the whole gas is followed. One that reacts with a film may be held more tightly, or pass through in another form, which these values leave out. r²SCAN+rVV10's medians, with zero-point energy, were compared with measurements by marks that were set beforehand. Plain, melt-quenched amorphous SiO₂ passes, against silica glass. For He, Ne, H₂, O₂, Ar and N₂ the barriers to diffusion are off by 0.11 eV (14%) on average, and the permeabilities, at 200 to 1,000 °C, by a factor of 5. With Kr too, the permeabilities' activation energies are off by 0.16 eV (19%). Ar's barriers are too high, and O₂'s and N₂'s too low. SiO₂ of ordinary density that was built by bond switching is too open: its permeabilities are about 30 times too high, and their activation energies just miss their mark of 25%. A looser set of four barriers to diffusion, whose real films may differ from these cells, is off by 44%, and misses its mark of 35%. He's in amorphous ZrSiO₄ is within 1%, and water's is too low by under 10% in SiO₂ and by about a quarter in porous SiCOH, but H₂'s in hydrogenated carbon is six times too high. Against membranes that probably have pores or defects, with no mark, the activation energies of He and H₂ in SiC:H are six to eight times too high, and in the most methylated SiCOH, He's is about 20% too high and CO₂'s a third of the measured one. So a deposited film may pass a gas far more easily than these cells do. No other member was checked."], "members": [{"member": "amorphous As₂Se₃", "note": "In 5 of 5 cells, r²SCAN+rVV10 gives 0.86, 0.88, 0.84, 0.67 and 0.53. Doubts: a lower path may have been missed; a cell's value may be too low."}, {"member": "amorphous GeSe₂", "note": "In 5 of 5 cells, r²SCAN+rVV10 gives 0.79, 0.51, 0.41, 0.55 and 0.35. Doubts: a lower path may have been missed; the film settled round the gas; a cell's value may be too low; a relaxation failed."}, {"member": "amorphous GeS₂", "note": "In 5 of 5 cells, r²SCAN+rVV10 gives 0.52, 0.47, 0.36, 0.71 and 0.38. Doubts: a cell's highest top wasn't reached; a cell's value may be too low."}, {"member": "amorphous SiBCN with 8% H", "note": "In 4 of 5 cells, r²SCAN+rVV10 gives 0.98, 0.54, 1.69 and 0.89. Doubts: the gas sometimes reacted with the film in the learned potential; the cells with no path may be the higher ones; the film settled round the gas.", "rev-vdW-DF2": 1.06, "r²SCAN": 1.23}, {"member": "amorphous SiOCN with 11% H", "note": "In 5 of 5 cells, r²SCAN+rVV10 gives 0.21, 0.66, 0.97, 0.10 and 1.89. Doubts: the gas sometimes reacted with the film in the learned potential; a cell's value is only a lower bound.", "rev-vdW-DF2": 0.85}, {"member": "amorphous SiO₂", "note": "In 5 of 5 cells, r²SCAN+rVV10 gives 0.69, 0.74, 0.83, -0.02 and 0.64."}, {"member": "amorphous SiO₂ of low density", "note": "In 5 of 5 cells, r²SCAN+rVV10 gives -0.14, -0.17, -0.09, 0.41 and -0.14.", "rev-vdW-DF2": -0.05, "PBE0-D3(BJ)": -0.11, "r²SCAN": 0.07}, {"member": "amorphous SiO₂ of ordinary density, built by bond switching", "note": "In 5 of 5 cells, r²SCAN+rVV10 gives 0.23, 0.92, 0.62, 0.41 and 0.90."}, {"member": "amorphous SiO₂ with one OH group to six Si", "note": "In 5 of 5 cells, r²SCAN+rVV10 gives 1.31, 0.25, 0.98, 0.30 and 0.59. Doubts: a cell's value may be too low; a relaxation failed.", "rev-vdW-DF2": 0.63}, {"member": "amorphous Si₄O₅N₂", "note": "Doubts: the gas sometimes reacted with the film in the learned potential; a relaxation failed.", "r²SCAN+rVV10": 1.54, "rev-vdW-DF2": 1.6, "PBE0-D3(BJ)": 1.64, "r²SCAN": 1.84}, {"member": "amorphous TiSi₂O₆", "note": "Doubts: the film settled round the gas.", "PBE0-D3(BJ)": 1.02, "r²SCAN": 1.21}, {"member": "amorphous silicon oxycarbide with 9% C and no H", "note": "In 5 of 5 cells, r²SCAN+rVV10 gives 2.50, -0.14, 0.20, 0.65 and 0.48. Doubts: the gas sometimes reacted with the film in the learned potential."}, {"member": "borophosphosilicate glass with three B and two P to 14 Si", "note": "Doubts: a relaxation failed.", "PBE0-D3(BJ)": 0.8}, {"member": "densified amorphous SiO₂", "r²SCAN+rVV10": 1.84, "rev-vdW-DF2": 1.98, "PBE0-D3(BJ)": 1.94, "r²SCAN": 2.16}, {"member": "hydrogenated amorphous carbon (a-C:H) with 36% H", "note": "Doubts: the gas sometimes reacted with the film in the learned potential; a lower path may have been missed.", "r²SCAN+rVV10": 1.65, "rev-vdW-DF2": 1.71, "PBE0-D3(BJ)": 1.64, "r²SCAN": 1.94}, {"member": "hydrogenated amorphous silicon carbide (SiC:H) with 42% H", "note": "In 5 of 5 cells, r²SCAN+rVV10 gives 1.87, 1.89, 0.86, 1.73 and 0.98. Doubts: the gas sometimes reacted with the film in the learned potential; a lower path may have been missed.", "r²SCAN+rVV10": 1.73, "rev-vdW-DF2": 1.78, "PBE0-D3(BJ)": 1.65, "r²SCAN": 2.0}, {"member": "hydrogenated amorphous silicon carbonitride (SiCN:H) with 21% H", "note": "In 3 of 5 cells, r²SCAN+rVV10 gives 2.09, 1.38 and 0.49. Doubts: the gas sometimes reacted with the film in DFT; the cells with no path may be the higher ones; in DFT the gas reacts on its path; the film settled round the gas.", "r²SCAN+rVV10": 1.38, "rev-vdW-DF2": 1.51, "r²SCAN": 1.68}, {"member": "hydrogenated amorphous silicon carbonitride (SiCN:H) with 39% H", "note": "In 5 of 5 cells, r²SCAN+rVV10 gives 0.06, 0.41, 0.37, 0.32 and 1.31. Doubts: the gas sometimes reacted with the film in the learned potential; a lower path may have been missed.", "rev-vdW-DF2": 0.44, "PBE0-D3(BJ)": 0.31, "r²SCAN": 0.63}, {"member": "hydrogenated amorphous silicon nitride (SiN:H) with 20% H", "note": "In 5 of 5 cells, r²SCAN+rVV10 gives 1.83, 3.17, 2.59, 3.43 and 0.97. Doubts: the gas sometimes reacted with the film in the learned potential; a relaxation failed; in DFT the gas reacts on its path.", "r²SCAN+rVV10": 2.59, "rev-vdW-DF2": 2.52, "PBE0-D3(BJ)": 2.55, "r²SCAN": 2.93}, {"member": "hydrogenated amorphous silicon, with 10% H", "note": "In 2 of 5 cells, r²SCAN+rVV10 gives 2.20 and 1.51. Doubts: the gas sometimes reacted with the film in DFT; the cells with no path may be the higher ones; the gas is partly an ion.", "r²SCAN+rVV10": 1.85, "rev-vdW-DF2": 1.75, "PBE0-D3(BJ)": 1.76, "r²SCAN": 2.11}, {"member": "organosilicate glass (SiCOH) with CH₂ as a quarter of its bridges", "note": "In 5 of 5 cells, r²SCAN+rVV10 gives 0.78, 0.48, 0.13, 0.34 and 1.00."}, {"member": "organosilicate glass (SiCOH) with one methyl group to each Si", "note": "In 4 of 5 cells, r²SCAN+rVV10 gives 0.15, 0.40, 0.12 and 0.05. Doubts: the cells with no path may be the higher ones; a lower path may have been missed; a relaxation failed.", "rev-vdW-DF2": 0.23, "PBE0-D3(BJ)": 0.16}, {"member": "organosilicate glass (SiCOH) with one methyl group to three Si", "note": "In 5 of 5 cells, r²SCAN+rVV10 gives 0.29, 0.00, 0.51, 0.37 and 0.45. Doubts: a lower path may have been missed; a relaxation failed."}, {"member": "organosilicate glass (SiCOH) with two methyl groups to three Si", "note": "In 5 of 5 cells, r²SCAN+rVV10 gives 0.48, 0.03, 0.13, -0.04 and 0.20. Doubts: a lower path may have been missed; a cell's value may be too low.", "rev-vdW-DF2": 0.24, "r²SCAN": 0.33}, {"member": "phosphosilicate glass with one P to eight Si", "note": "Doubts: a relaxation failed."}, {"member": "porous organosilicate glass (SiCOH) with two methyl groups to three Si", "note": "In 5 of 5 cells, r²SCAN+rVV10 gives -0.13, -0.14, -0.12, -0.11 and -0.15. Doubts: a relaxation failed; a lower path may have been missed.", "r²SCAN": -0.03}]}, {"quantity": "the barrier to diffusion, which is the highest energy on the lowest endless path minus the lowest site's, in eV", "methods_and_checks": ["Plane-wave PAW DFT in VASP 6.6.1, at Γ, as medians over up to five periodic amorphous cells of about 100 to 150 atoms, each with one whole, neutral molecule or atom of the gas. The cells were quenched by a learned potential, or built by bond switching with an assumed chemistry, and then relaxed by DFT. A learned potential proposed the sites and paths, with N₂ standing in for O₂ and NO, and r²SCAN+rVV10 converged those that decide. The other methods are single points at its structures, and r²SCAN alone lacks long-range dispersion. There is no zero-point or thermal term. Only the whole gas is followed. One that reacts with a film may be held more tightly, or pass through in another form, which these values leave out. r²SCAN+rVV10's medians, with zero-point energy, were compared with measurements by marks that were set beforehand. Plain, melt-quenched amorphous SiO₂ passes, against silica glass. For He, Ne, H₂, O₂, Ar and N₂ the barriers to diffusion are off by 0.11 eV (14%) on average, and the permeabilities, at 200 to 1,000 °C, by a factor of 5. With Kr too, the permeabilities' activation energies are off by 0.16 eV (19%). Ar's barriers are too high, and O₂'s and N₂'s too low. SiO₂ of ordinary density that was built by bond switching is too open: its permeabilities are about 30 times too high, and their activation energies just miss their mark of 25%. A looser set of four barriers to diffusion, whose real films may differ from these cells, is off by 44%, and misses its mark of 35%. He's in amorphous ZrSiO₄ is within 1%, and water's is too low by under 10% in SiO₂ and by about a quarter in porous SiCOH, but H₂'s in hydrogenated carbon is six times too high. Against membranes that probably have pores or defects, with no mark, the activation energies of He and H₂ in SiC:H are six to eight times too high, and in the most methylated SiCOH, He's is about 20% too high and CO₂'s a third of the measured one. So a deposited film may pass a gas far more easily than these cells do. No other member was checked."], "members": [{"member": "amorphous As₂Se₃", "note": "Doubts: a lower path may have been missed; a cell's value may be too low.", "PBE0-D3(BJ)": 0.91}, {"member": "amorphous GeSe₂", "note": "Doubts: a lower path may have been missed; the film settled round the gas; a cell's value may be too low; a relaxation failed."}, {"member": "amorphous GeS₂", "note": "In 5 of 5 cells, r²SCAN+rVV10 gives 0.83, 0.73, 0.51, 1.00 and 0.66. Doubts: a cell's highest top wasn't reached; a cell's value may be too low."}, {"member": "amorphous SiBCN with 8% H", "note": "In 4 of 5 cells, r²SCAN+rVV10 gives 1.66, 0.99, 2.11 and 1.32. Doubts: the gas sometimes reacted with the film in the learned potential; the cells with no path may be the higher ones; the film settled round the gas.", "r²SCAN+rVV10": 1.49, "rev-vdW-DF2": 1.57, "PBE0-D3(BJ)": 1.39, "r²SCAN": 1.5}, {"member": "amorphous SiOCN with 11% H", "note": "Doubts: the gas sometimes reacted with the film in the learned potential; a cell's value is only a lower bound.", "rev-vdW-DF2": 1.19, "PBE0-D3(BJ)": 1.05}, {"member": "amorphous SiO₂", "r²SCAN": 1.05}, {"member": "amorphous SiO₂ of low density", "note": "In 5 of 5 cells, r²SCAN+rVV10 gives 0.19, 0.12, 0.20, 0.67 and 0.17.", "r²SCAN+rVV10": 0.19, "rev-vdW-DF2": 0.24, "PBE0-D3(BJ)": 0.22, "r²SCAN": 0.19}, {"member": "amorphous SiO₂ of ordinary density, built by bond switching"}, {"member": "amorphous SiO₂ with one OH group to six Si", "note": "Doubts: a cell's value may be too low; a relaxation failed."}, {"member": "amorphous Si₄O₅N₂", "note": "Doubts: the gas sometimes reacted with the film in the learned potential; a relaxation failed.", "r²SCAN+rVV10": 1.83, "rev-vdW-DF2": 1.85, "PBE0-D3(BJ)": 1.94, "r²SCAN": 1.89}, {"member": "amorphous TiSi₂O₆", "note": "Doubts: the film settled round the gas.", "rev-vdW-DF2": 1.43, "PBE0-D3(BJ)": 1.41, "r²SCAN": 1.34}, {"member": "amorphous silicon oxycarbide with 9% C and no H", "note": "In 5 of 5 cells, r²SCAN+rVV10 gives 2.85, 0.18, 0.53, 1.00 and 0.82. Doubts: the gas sometimes reacted with the film in the learned potential.", "r²SCAN": 0.85}, {"member": "borophosphosilicate glass with three B and two P to 14 Si", "note": "In 5 of 5 cells, r²SCAN+rVV10 gives 0.94, 1.58, 1.62, 0.89 and 0.73. Doubts: a relaxation failed.", "PBE0-D3(BJ)": 1.03}, {"member": "densified amorphous SiO₂", "note": "In 5 of 5 cells, r²SCAN+rVV10 gives 2.10, 1.48, 1.93, 1.83 and 1.94.", "r²SCAN+rVV10": 1.93, "rev-vdW-DF2": 2.0, "PBE0-D3(BJ)": 1.97, "r²SCAN": 1.96}, {"member": "hydrogenated amorphous carbon (a-C:H) with 36% H", "note": "In 5 of 5 cells, r²SCAN+rVV10 gives 1.91, 1.42, 2.22, 1.52 and 1.57. Doubts: the gas sometimes reacted with the film in the learned potential; a lower path may have been missed.", "r²SCAN+rVV10": 1.57, "rev-vdW-DF2": 1.65, "PBE0-D3(BJ)": 1.52, "r²SCAN": 1.58}, {"member": "hydrogenated amorphous silicon carbide (SiC:H) with 42% H", "note": "Doubts: the gas sometimes reacted with the film in the learned potential; a lower path may have been missed.", "r²SCAN+rVV10": 1.63, "rev-vdW-DF2": 1.61, "PBE0-D3(BJ)": 1.52, "r²SCAN": 1.62}, {"member": "hydrogenated amorphous silicon carbonitride (SiCN:H) with 21% H", "note": "In 3 of 5 cells, r²SCAN+rVV10 gives 1.99, 1.70 and 0.86. Doubts: the gas sometimes reacted with the film in DFT; the cells with no path may be the higher ones; in DFT the gas reacts on its path; the film settled round the gas.", "r²SCAN+rVV10": 1.7, "rev-vdW-DF2": 1.82, "PBE0-D3(BJ)": 1.58, "r²SCAN": 1.73}, {"member": "hydrogenated amorphous silicon carbonitride (SiCN:H) with 39% H", "note": "In 5 of 5 cells, r²SCAN+rVV10 gives 0.34, 0.72, 0.56, 0.54 and 1.68. Doubts: the gas sometimes reacted with the film in the learned potential; a lower path may have been missed.", "PBE0-D3(BJ)": 0.5}, {"member": "hydrogenated amorphous silicon nitride (SiN:H) with 20% H", "note": "In 5 of 5 cells, r²SCAN+rVV10 gives 1.88, 2.97, 2.27, 3.84 and 1.42. Doubts: the gas sometimes reacted with the film in the learned potential; a relaxation failed; in DFT the gas reacts on its path.", "r²SCAN+rVV10": 2.27, "rev-vdW-DF2": 2.1, "PBE0-D3(BJ)": 2.31, "r²SCAN": 2.32}, {"member": "hydrogenated amorphous silicon, with 10% H", "note": "In 2 of 5 cells, r²SCAN+rVV10 gives 1.98 and 1.46. Doubts: the gas sometimes reacted with the film in DFT; the cells with no path may be the higher ones; the gas is partly an ion.", "r²SCAN+rVV10": 1.72, "rev-vdW-DF2": 1.66, "PBE0-D3(BJ)": 1.69, "r²SCAN": 1.71}, {"member": "organosilicate glass (SiCOH) with CH₂ as a quarter of its bridges", "r²SCAN": 0.81}, {"member": "organosilicate glass (SiCOH) with one methyl group to each Si", "note": "In 4 of 5 cells, r²SCAN+rVV10 gives 0.41, 0.60, 0.37 and 0.26. Doubts: the cells with no path may be the higher ones; a lower path may have been missed; a relaxation failed."}, {"member": "organosilicate glass (SiCOH) with one methyl group to three Si", "note": "In 5 of 5 cells, r²SCAN+rVV10 gives 0.54, 0.25, 0.79, 0.66 and 0.70. Doubts: a lower path may have been missed; a relaxation failed."}, {"member": "organosilicate glass (SiCOH) with two methyl groups to three Si", "note": "In 5 of 5 cells, r²SCAN+rVV10 gives 0.68, 0.34, 0.40, 0.16 and 0.48. Doubts: a lower path may have been missed; a cell's value may be too low.", "rev-vdW-DF2": 0.46}, {"member": "phosphosilicate glass with one P to eight Si", "note": "Doubts: a relaxation failed.", "rev-vdW-DF2": 1.21, "r²SCAN": 1.09}, {"member": "porous organosilicate glass (SiCOH) with two methyl groups to three Si", "note": "In 5 of 5 cells, r²SCAN+rVV10 gives 0.11, 0.14, 0.08, 0.12 and 0.08. Doubts: a relaxation failed; a lower path may have been missed.", "r²SCAN+rVV10": 0.11, "rev-vdW-DF2": 0.1, "PBE0-D3(BJ)": 0.09, "r²SCAN": 0.04}]}]}